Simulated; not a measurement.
{"title": "Ge₂H₆(g) → Ge₂H₅* + H*, at the two atoms of one dimer (bare Ge and bare Sn) on otherwise H-covered Ge(001)-2×1", "sort": "dissociative adsorption", "process": "epitaxy on Ge from the vapour, or its doping, pretreatment or contamination", "equation": "Ge₂H₆(g) → Ge₂H₅* + H*", "surface": "H-covered Ge(001)-2×1: rows of dimers, eight to a cell. Each dangling bond bears H, except at the reacting site. The site is the two atoms of one dimer (Ge and Sn), which are bare. What it costs to uncover a site isn't counted. In the equation, * marks a group on the surface.", "molecules": ["digermane"], "series": [{"series": "dissociative adsorption, as the site's atoms change (reaction: Ge₂H₆(g) → Ge₂H₅* + H*; crystal: Ge; face: (001)-2×1; cover of the other sites: H; site: the two atoms of one dimer)", "what_changes": "the site's atoms", "here": "at the two atoms of one dimer (bare Ge and bare Sn)"}, {"series": "dissociative adsorption, as the reaction changes (crystal: Ge; face: (001)-2×1; cover of the other sites: H; at the two atoms of one dimer (bare Ge and bare Sn))", "what_changes": "the reaction", "here": "Ge₂H₆(g) → Ge₂H₅* + H*"}, {"series": "dissociative adsorption, as the cover of the other sites changes (reaction: Ge₂H₆(g) → Ge₂H₅* + H*; crystal: Ge; face: (001)-2×1; at the two atoms of one dimer (bare Ge and bare Sn))", "what_changes": "the cover of the other sites", "here": "H"}], "method": {"slab": "The slab has 7 atomic layers, and was built at the bulk's r²SCAN+rVV10 lattice constants. Its lowest two layers are held, as is the underside's ending of H. The top's reconstruction and cover were chosen, and weren't tested against others. For this record DFT relaxed all but the 64 held atoms of the slab's 158 (SnGe₁₁₁H₄₆), in a periodic cell of 16.00 by 16.00 Å at 90° (2.56 nm²) that is 27.5 Å high.", "dft": "Plane-wave PAW DFT in our DFT code, with a cutoff of 510 eV (around which the plane waves fade out), the single k-point (0.25, 0.25), Gaussian smearing of 0.02 eV and a dipole correction. Each gas is one molecule in a box, at the same cutoff. Structures were converged on r²SCAN+rVV10's own forces, to 0.03 eV/Å unless a doubt says otherwise, by our optimiser, in which a learned potential only chooses the next point. Each energy is then a single point with a search for lower electronic states, magnetic ones included. The values in HSE06-D3(BJ), rev-vdW-DF2 and RPBE are such single points on r²SCAN+rVV10's structures, and not those methods' own minima or saddles. RPBE has no dispersion term, so can put a state that dispersion binds, as it does a large adsorbed molecule, far too high.", "search": "Paths were searched with the potential PET-MAD (PET-MAD-S 1.6, learned from r²SCAN without spin), with D3(BJ) added. From 2 choices of reacting atoms it relaxed 110 poses with the bonds half made, tried to climb from 16 of them to saddles, and drove the bonds from 26 other starts, and found 17 paths, repeats included. The choices were of these sorts: Ge₂H₅ goes to the Ge atom and H to the Sn atom; Ge₂H₅ goes to the Sn atom and H to the Ge atom. 2 of the lowest paths were then tried in DFT. The record gives one that runs downhill from the gas if there is one, and otherwise the lowest, preferring those without side reactions. Each saddle has a negative curvature in DFT, and was followed down on both sides. A lower path, or another reaction altogether, may exist. Any barrier between the gas and the path's start wasn't searched for in DFT.", "clusters": "A value “on a cluster” is the slab's in HSE06-D3(BJ), plus the named method's less HSE06-D3(BJ)'s on H18Ge10Sn, which is cut from each structure around the reacting atoms, with H on its 12 cut bonds. A gas is its own cluster. Those runs are our DFT code's, all-electron and scalar-relativistic, with the functionals in x2c-TZVPPall with added diffuse functions, and with no counterpoise correction. Whatever the cluster leaves out, such as most of a molecule's binding by dispersion, stays the hybrid's. As a test of the cut, the change from r²SCAN+rVV10 to HSE06-D3(BJ) in the barrier differs by 0.03 eV between cluster and slab, or 4% of that value.", "zero_point_terms": "They are harmonic, from the vibrations of 14 atoms at and around the reacting bonds, with all the others held. Each is for r²SCAN+rVV10's own states, and needn't suit a method whose value is between others.", "warnings": "The optimiser's points go through the program's interface for dynamics, which can warn of a trajectory's energy whenever the search jumps to an unrelated structure. A real change of electronic state at a given structure shows against its single point, and is then listed as a doubt."}, "known_errors": ["This sort of step missed our check against measurements. Against 3 measured activation energies of hydrides' and HCl's sticking on Si(001) and Ge(001), with zero-point terms added and the lowest of our mechanisms for each, r²SCAN+rVV10 was off by 0.33 eV on average (98% of their mean size), and too low in each. On the same structures the error was 0.26 eV (77%) in HSE06-D3(BJ), 0.21 eV (62%) in rev-vdW-DF2, 0.19 eV (57%) in RPBE. An apparent activation energy of sticking is only a rough measure of the saddle's energy from the gas.", "In 94 random steps of this kind, a second search with two to four times the tries found a path more than 0.1 eV lower, or one with no barrier, in 6, where barriers averaged 1.0 eV. Six slower ones hadn't ended, and neither search can find a mechanism that wasn't among its routes.", "On our structures, mostly of non-metals, VASP's single points repeated 133 of r²SCAN+rVV10's barriers to 0.008 eV on average (1% of their mean size), and 159 reaction energies to 0.012 eV (1%). A finer k-mesh moved such values by under 0.01 eV on average (under 1%), and by 0.17 eV at most.", "Energies are electronic ones, extrapolated to no smearing, with no zero-point, thermal or entropy terms and no spin–orbit coupling. They hold for this slab and coverage, and the slab's size wasn't varied for this case."], "reacting_bonds": {"site_and_mechanism": "Ge₂H₅ goes to the Ge atom and H to the Sn atom", "bonds_to_form": ["Ge160–Ge11", "H161–Sn12"], "bonds_to_break": ["Ge160–H161"]}, "outcome": "One saddle was found on the path.", "values": [{"quantity": "barrier"}, {"quantity": "saddle's energy from the gas"}, {"quantity": "reverse barrier"}, {"quantity": "largest rise"}, {"quantity": "adsorption energy", "definition": "The energy of the adsorbed complex less that of the reactants apart. It's negative where the gas binds, before it reacts. Only places near the reacting sites were searched.", "eV": {"r²SCAN+rVV10": -0.57, "HSE06-D3(BJ)": -0.75, "rev-vdW-DF2": -0.48, "RPBE": 0.26, "ωB97M-V on a cluster": -0.67}, "agreement": "The slab's 3 methods with dispersion agree on the sign, and span 0.27 eV, or 47% of r²SCAN+rVV10's value. RPBE, without dispersion, has the opposite sign to r²SCAN+rVV10.", "zero_point_term_to_add_eV": {"r²SCAN+rVV10": 0.01}}, {"quantity": "reaction energy", "definition": "The energy of the path's end less that of the reactants apart. It's negative where the step releases energy. The product is the minimum in which this path ends, and may not be the lowest.", "eV": {"r²SCAN+rVV10": -1.5, "HSE06-D3(BJ)": -1.67, "rev-vdW-DF2": -1.12, "RPBE": -0.61, "ωB97M-V on a cluster": -1.68}, "agreement": "The slab's 3 methods with dispersion agree on the sign, and span 0.55 eV, or 37% of r²SCAN+rVV10's value. RPBE, without dispersion, has the same sign as r²SCAN+rVV10.", "zero_point_term_to_add_eV": {"r²SCAN+rVV10": 0.0}}, {"quantity": "reaction energy to the lowest product found", "definition": "The same equation's energy, to the lowest product of a separate search over sites and conformers, which a learned potential proposed and DFT relaxed. No path to that product was calculated. This case's series take this value. Its route or site, before it relaxed: Ge₂H₅ goes to the Sn atom and H to the Ge atom. In it Ge11 is bonded to H161, Ge27, Ge23 and Sn12; Sn12 is bonded to Ge160, Ge28, Ge24 and Ge11; Ge160 is bonded to H162, H163, Ge159 and Sn12; H161 is bonded to Ge11.", "eV": {"r²SCAN+rVV10": -1.77, "HSE06-D3(BJ)": -1.95, "rev-vdW-DF2": -1.35, "RPBE": -0.74}, "agreement": "The slab's 3 methods with dispersion agree on the sign, and span 0.60 eV, or 34% of r²SCAN+rVV10's value. RPBE, without dispersion, has the same sign as r²SCAN+rVV10."}], "states": {"about": "All of these are r²SCAN+rVV10's, unless a key names another method. An atom's number is its place in the cell, and a bonded neighbour is any atom within about 1.3 times the sum of the covalent radii, which at a saddle can be a mere contact. Energies count from the surface before the step, with any arriving gas far away. An imaginary wavenumber is from DFT's curvature along a direction that the optimiser's model gave, so its size is a lower limit. Stiff vibrations are the harmonic ones above 1300 cm⁻¹, of the atoms around the reacting bonds alone. Bader's charges are left out where their basins were doubtful, and on a slab with covalent bonds between like atoms, where their signs can mislead. Löwdin's are on another scale, and are too positive by the electrons that their orbitals miss, as their mean shows. A slab's gap and edges are those of the whole thin slab at its k-points, surface states and underside included, so they aren't the material's own. Those points omit Γ, so they can overstate even the slab's gap, and serve only to compare states. Where a molecule has no bound empty level, its LUMO is a state of its box. The dipole is the whole cell's, and is positive where its positive end is on top.", "in_order": [{"state": "the surface before the step", "is": "a minimum", "bonded_neighbours_Å": {"Ge11": "Ge23 2.43, Ge27 2.43, Sn12 2.73", "Sn12": "Ge28 2.71, Ge24 2.71, Ge11 2.73"}, "loewdin_charges_e": {"Ge11": 0.16, "Sn12": 0.08, "mean of all atoms": 0.03}, "gap_eV": {"r²SCAN+rVV10": 1.05, "HSE06-D3(BJ)": 1.43}, "band_edges_from_the_vacuum_eV": {"r²SCAN+rVV10": {"highest_filled": -5.06, "lowest_empty": -4.02}, "HSE06-D3(BJ)": {"highest_filled": -5.22, "lowest_empty": -3.79}}, "dipole_e_Å": 0.17}, {"state": "the arriving gas", "is": "a molecule of Ge₂H₆", "lengths_Å": {"Ge160–H161": 1.52}, "stiff_vibrations_per_cm": [2136, 2141, 2145, 2146, 2155, 2156], "bonded_neighbours_Å": {"Ge160": "H162 1.52, H163 1.52, H161 1.52, Ge159 2.40", "H161": "Ge160 1.52"}, "loewdin_charges_e": {"Ge160": 0.28, "H161": -0.04, "mean of all atoms": 0.04}, "homo_lumo_gap_eV": {"r²SCAN+rVV10": 6.99, "HSE06-D3(BJ)": 7.16}}, {"state": "the adsorbed complex", "is": "a minimum off the path, the lowest that was found with the gas whole, which may lie at another site", "energy_eV": -0.57, "lengths_Å": {"Ge160–H161": 1.6, "H161–Ge11": 1.89, "Ge160–Ge11": 3.29}, "stiff_vibrations_per_cm": [1752, 2131, 2143, 2155, 2166, 2168], "bonded_neighbours_Å": {"Ge11": "H161 1.89, Ge23 2.45, Ge27 2.46, Sn12 2.76", "Ge160": "H163 1.52, H162 1.52, H161 1.60, Ge159 2.40", "H161": "Ge160 1.60, Ge11 1.89"}, "loewdin_charges_e": {"Ge11": 0.13, "Ge160": 0.36, "H161": -0.06, "mean of all atoms": 0.03}, "gap_eV": {"r²SCAN+rVV10": 1.4, "HSE06-D3(BJ)": 1.8}, "dipole_e_Å": 0.49, "other_bonds_since_the_reactants": "Ge11–H161 formed"}, {"state": "the path's start", "is": "a minimum", "energy_eV": -0.52, "lengths_Å": {"Ge160–Ge11": 4.28, "H161–Sn12": 3.48, "Ge160–H161": 1.52}, "other_bonds_since_the_reactants": "Ge11–H165 formed"}, {"state": "the saddle", "is": "a saddle", "energy_eV": 0.28, "lengths_Å": {"Ge160–Ge11": 2.8, "H161–Sn12": 2.17, "Ge160–H161": 1.68}, "angles_deg": {"H161–Ge160–Ge11": 60, "Ge160–H161–Sn12": 156}, "imaginary_wavenumber_per_cm": 198, "stiff_vibrations_per_cm": [2085, 2092, 2110, 2123, 2133], "bonded_neighbours_Å": {"Ge11": "Ge27 2.45, Ge23 2.45, Ge160 2.80, Sn12 2.73", "Sn12": "H161 2.17, Ge24 2.65, Ge28 2.66, Ge11 2.73", "Ge160": "H162 1.53, H163 1.53, H161 1.68, Ge159 2.44, Ge11 2.80", "H161": "Ge160 1.68, Sn12 2.17"}, "loewdin_charges_e": {"Ge11": 0.05, "Sn12": 0.13, "Ge160": 0.17, "H161": -0.01, "mean of all atoms": 0.03}, "gap_eV": {"r²SCAN+rVV10": 1.07, "HSE06-D3(BJ)": 1.36}, "dipole_e_Å": 0.22}, {"state": "the path's end", "is": "a minimum", "energy_eV": -1.5, "lengths_Å": {"Ge160–Ge11": 2.43, "H161–Sn12": 1.72, "Ge160–H161": 3.75}, "stiff_vibrations_per_cm": [1841, 2081, 2095, 2129, 2146, 2154], "bonded_neighbours_Å": {"Ge11": "Ge160 2.43, Ge23 2.45, Ge27 2.45, Sn12 2.67", "Sn12": "H161 1.72, Ge24 2.60, Ge28 2.60, Ge11 2.67", "Ge160": "H163 1.53, H162 1.53, Ge159 2.40, Ge11 2.43", "H161": "Sn12 1.72"}, "loewdin_charges_e": {"Ge11": -0.05, "Sn12": 0.33, "Ge160": 0.17, "H161": -0.08, "mean of all atoms": 0.03}, "gap_eV": {"r²SCAN+rVV10": 1.78, "HSE06-D3(BJ)": 2.17}, "dipole_e_Å": 0.2}]}, "structures": {"about": "Positions in Å of the reacting groups and the atoms that hold them, with the vacuum along +z. The slab is periodic in its plane, so two bonded atoms may be printed a cell apart. The minima and saddles are r²SCAN+rVV10's.", "the path's start": "Ge11 8.93 8.01 15.13; Sn12 11.55 8.01 16.01; Ge23 8.10 5.97 14.05; Ge24 11.90 6.07 14.15; Ge27 8.09 10.04 14.04; Ge28 11.91 9.93 14.15; Ge159 7.12 7.21 17.73; Ge160 8.86 6.11 18.96; H161 9.96 5.65 18.01; H162 9.42 7.11 19.97; H163 8.26 4.92 19.69; H164 6.28 8.18 18.55; H165 7.83 8.19 16.69; H166 6.23 6.31 16.87", "the saddle": "Ge11 8.87 8.00 15.26; Sn12 11.54 8.00 15.77; Ge23 8.08 5.98 14.10; Ge24 11.96 5.99 14.09; Ge27 8.08 10.01 14.09; Ge28 11.96 10.01 14.09; Ge159 6.18 7.98 17.44; Ge160 8.54 7.95 18.04; H161 10.08 7.94 17.37; H162 8.70 9.21 18.90; H163 8.66 6.70 18.90; H164 5.31 7.98 18.70; H165 5.89 9.23 16.62; H166 5.87 6.74 16.60", "the path's end": "Ge11 8.63 8.00 15.43; Sn12 11.30 8.00 15.50; Ge23 8.11 6.00 14.10; Ge24 11.92 5.92 14.06; Ge27 8.11 10.00 14.11; Ge28 11.92 10.08 14.06; Ge159 5.97 7.99 18.73; Ge160 8.19 7.99 17.82; H161 11.88 8.00 17.12; H162 8.94 9.22 18.36; H163 8.94 6.76 18.35; H164 6.06 7.98 20.25; H165 5.21 9.23 18.29; H166 5.21 6.75 18.28"}, "run_times": ["relaxations with the learned potential PET-MAD and D3(BJ) (158 atoms): 48 s on 8 vCPUs (AMD EPYC).", "r²SCAN+rVV10 relaxation in our DFT code, with the learned potential PET-MAD choosing the steps, 9 runs (158 to 166 atoms): 99 to 654 s each on 16 vCPUs (AMD EPYC, Intel Xeon).", "r²SCAN+rVV10 single point in our DFT code, with a search for lower electronic states, 12 runs (158 to 166 atoms): 179 to 1,206 s each on 16 vCPUs (AMD EPYC, Intel Xeon, Intel Xeon 6975P-C).", "search for the step's paths with the learned potential PET-MAD and D3(BJ) (166 atoms): 3,683 s on 16 vCPUs (Intel Xeon).", "r²SCAN+rVV10 relaxation of a molecule in our DFT code, with the learned potential PET-MAD choosing the steps (8 atoms): 21 s on 8 vCPUs (AMD EPYC).", "r²SCAN+rVV10 single point of a molecule in our DFT code, with a search for lower electronic states (8 atoms): 20 s on 8 vCPUs (AMD EPYC).", "r²SCAN+rVV10 search for saddles and their ends in our DFT code, with the learned potential PET-MAD choosing the steps (166 atoms): 2,350 s on 16 vCPUs (AMD EPYC).", "search for the lowest product with the learned potential PET-MAD and D3(BJ) (166 atoms): 549 s on 16 vCPUs (AMD EPYC).", "rev-vdW-DF2 single point in our DFT code, with a search for lower electronic states, 2 runs (158 to 166 atoms): 499 to 657 s each on 16 vCPUs (AMD EPYC 9755, Intel Xeon).", "RPBE single point in our DFT code, with a search for lower electronic states, 2 runs (158 to 166 atoms): 321 to 426 s each on 16 vCPUs (AMD EPYC 9755, Intel Xeon).", "HSE06-D3(BJ) single point in our DFT code, with a search for lower electronic states, 2 runs (158 to 166 atoms): 40 to 44 s each on one H100.", "ωB97M-V single point in our DFT code, with a search for lower electronic states (166 atoms): 130 s on one H100.", "rev-vdW-DF2 single point of a molecule in our DFT code, with a search for lower electronic states (8 atoms): 14 s on 8 vCPUs (AMD EPYC).", "RPBE single point of a molecule in our DFT code, with a search for lower electronic states (8 atoms): 6 s on 8 vCPUs (AMD EPYC).", "HSE06-D3(BJ) single point of a molecule in our DFT code, with a search for lower electronic states (8 atoms): 18 s on 8 vCPUs (AMD EPYC).", "rev-vdW-DF2 single points on 3 structures in our DFT code, with a search for lower electronic states (166 atoms): 1,032 s on 16 vCPUs (Intel Xeon).", "RPBE single points on 3 structures in our DFT code, with a search for lower electronic states (166 atoms): 524 s on 16 vCPUs (AMD EPYC).", "HSE06-D3(BJ) single points on 3 structures in our DFT code, with a search for lower electronic states (166 atoms): 130 s on one H100.", "r²SCAN+rVV10 force constants by finite differences in our DFT code, 4 runs (158 to 166 atoms): 1,089 to 7,544 s each on 16 vCPUs (AMD EPYC, Intel Xeon).", "r²SCAN+rVV10 force constants by finite differences in our DFT code (8 atoms): 106 s on 8 vCPUs (AMD EPYC).", "single points of a molecule or a capped cluster in HSE06-D3(BJ), ωB97M-V, r²SCAN+rVV10, in a triple-zeta basis, in our DFT code, 2 runs (8 to 21 atoms): 7 to 44 s each on 8 vCPUs (AMD EPYC, AMD EPYC 9755).", "single points of a molecule or a capped cluster in HSE06-D3(BJ), ωB97M-V, r²SCAN+rVV10, in a triple-zeta basis, in our DFT code, 3 runs (29 atoms): 36 to 73 s each on 16 vCPUs (AMD EPYC, Intel Xeon)."]}